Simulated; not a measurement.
{"formula": "Ce7C3I10", "space_group": "P-1", "property": "a calculation that gave no result", "of": {"calculation": "relaxation and ground state"}, "method": {"name": "r²SCAN+U (U = 1 eV on Ce)", "program": "dft"}, "structure": {"cell": {"a": 9.734, "b": 11.714, "c": 13.892, "alpha": 79.58, "beta": 71.27, "gamma": 66.17}, "sites": [["Ce", "2i", 0.0434, 0.4185, 0.3405], ["Ce", "2i", 0.0452, 0.8857, 0.673], ["Ce", "2i", 0.1361, 0.2744, 0.0875], ["Ce", "2i", 0.1656, 0.7557, 0.4007], ["Ce", "2i", 0.2476, 0.0519, 0.4205], ["Ce", "2i", 0.3765, 0.9266, 0.141], ["Ce", "2i", 0.4554, 0.2052, 0.1927], ["C", "2i", 0.0387, 0.9426, 0.4768], ["C", "2i", 0.1651, 0.2258, 0.2718], ["C", "2i", 0.2432, 0.1101, 0.2253], ["I", "2i", 0.0412, 0.4347, 0.8616], ["I", "2i", 0.0681, 0.8697, 0.1964], ["I", "2i", 0.1471, 0.3026, 0.5447], ["I", "2i", 0.1868, 0.753, 0.8735], ["I", "2i", 0.2844, 0.609, 0.5917], ["I", "2i", 0.2858, 0.0469, 0.9304], ["I", "2i", 0.3516, 0.4777, 0.2764], ["I", "2i", 0.3933, 0.9214, 0.6207], ["I", "2i", 0.4376, 0.3444, 0.976], ["I", "2i", 0.4958, 0.7814, 0.3316]], "relaxed_in": null, "starting_structure": "a calculated one from the Materials Project"}, "notes_on_the_results": {"notes": ["It was stopped before it finished."]}, "run_times": {"relaxation_and_ground_state": ["The learned potential PET-MAD, first guess at the structure, which DFT may not use (40 atoms): 11 s on 4 vCPUs (Intel Xeon).", "r²SCAN+U single point, with its SCF unconverged, 11 runs (40 atoms, spin-polarised): from 11 min (12 k-points) to 29 min (18 k-points, light settings) on 16 vCPUs (AMD EPYC), summing to 3.4 h.", "r²SCAN+U single point, with its SCF unconverged, 6 runs (spin-polarised): from 17 min to 29 min (both of those: 80 atoms, 9 k-points, light settings) on 32 vCPUs, summing to 2.3 h.", "r²SCAN+U single point, 18 runs (spin-polarised): from 8.2 min (80 atoms, 9 k-points, light settings) to 3.6 h (40 atoms, 32 k-points) on 32 vCPUs, summing to 16 h.", "r²SCAN+U single point, 19 runs (40 atoms, light settings): from 6.1 min (18 k-points, spin-polarised) to 50 min (18 k-points) on 16 vCPUs, summing to 4.7 h.", "r²SCAN+U search for the lowest filling of the orbitals (40 atoms, 4 k-points, spin-polarised, light settings): 57 min on 16 vCPUs (AMD EPYC).", "r²SCAN+U relaxation, with its SCF unconverged, 2 runs (40 atoms, 40 k-points, spin-polarised): 17 to 19 min each on 32 vCPUs (AMD EPYC).", "r²SCAN+U relaxation, with its SCF unconverged (40 atoms, 18 k-points, spin-polarised): 12 min on 16 vCPUs (AMD EPYC).", "r²SCAN+U relaxation, 2 runs (40 atoms, spin-polarised, 8 steps): 2.2 h (18 k-points) and 4.6 h (40 k-points) on 32 vCPUs (AMD EPYC).", "Together these used 956 vCPU-hours."]}}